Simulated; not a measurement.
{"formula": "SeS2", "space_group": "C2", "property": "dielectric response", "method": {"name": "r²SCAN perturbation theory for the field, and r²SCAN+rVV10 finite displacements for the vibrations, at 0 K", "program": "dft", "known_error": "In our tests against measurements, in r²SCAN, electronic permittivities of main-group and closed-shell compounds were typically 4% too high (65 crystals), and static ones under 20 were 4% off (85, mostly measured at room temperature)."}, "notes": ["The indices and the reflectance, at normal incidence, hold well below the gap and above the vibrations, and the polarisability is by Clausius and Mossotti's relation. A single permittivity is a mean over directions, and the single index and the reflectance follow from the mean electronic permittivity. The principal indices are listed lowest first, and the birefringence is their spread.", "Tensors have x along a and y in the plane of a and b, and a Born tensor is that of the atom at its site's listed position, with a row for each direction of the field.", "The listed frequencies are harmonic, at Γ and transverse, with each degenerate set given once. Stability away from Γ wasn't calculated.", "The static permittivity is for a cell that keeps its shape, so it leaves out any part from a piezoelectric strain.", "The remaining notes are on the crystal's structure and ground state.", "The gap in r²SCAN+rVV10 is typically 20 to 30% too narrow, by our tests."], "values": {"static_permittivity": 6.85, "electronic_permittivity": 6.53, "ionic_permittivity": 0.32, "refractive_index": 2.56, "principal_refractive_indices": [2.157, 2.363, 3.059], "birefringence": 0.902, "reflectance_below_the_gap": 0.191, "electronic_polarisability_Å3_per_formula_unit": 11.8, "static_permittivity_tensor": [[4.75, 0, -0.05], [0, 5.93, 0], [-0.05, 0, 9.87]], "electronic_permittivity_tensor": [[4.65, 0, -0.05], [0, 5.59, 0], [-0.05, 0, 9.36]], "born_charges_e": [{"site": "Se", "mean": 0.35, "tensor": [[-0.24, 0, 0.26], [0, 0.86, 0], [0.59, 0, 0.44]]}, {"site": "S", "mean": -0.18, "tensor": [[0.12, 0.24, -0.13], [0.06, -0.43, 0.27], [-0.3, 0.14, -0.22]]}], "infrared_active_frequencies_cm-1": [122, 207, 216, 300, 367, 438], "permittivity_that_each_adds": [0.15, 0.11, 0.03, 0.01, 0.0, 0.0], "other_optical_frequencies_cm-1": [], "highest_polar_longitudinal_frequency_cm-1": 438}, "structure": {"cell": {"a": 7.698, "b": 4.287, "c": 4.612, "beta": 90.78}, "sites": [["Se", "2a", 0, 0, 0], ["S", "4c", 0.0955, 0.3271, 0.3458]], "relaxed_in": "r²SCAN+rVV10", "starting_structure": "a calculated one from the Alexandria database"}, "ground_state": {"method": "r²SCAN+rVV10", "program": "dft", "energy_above_hull_meV_per_atom": 49, "magnetic_order": "none"}, "notes_on_the_results": {"notes": ["Of the 0.32 that the ions add to the mean permittivity, 0.15 comes from the vibration at 122 cm⁻¹ (kinetic energy 66% S and 34% Se), 0.11 from that at 207 cm⁻¹ (69% S and 31% Se) and 0.03 from that at 216 cm⁻¹ (81% S and 19% Se). The polar vibrations' mean frequency, weighted by what each adds and taken over inverse squares, is 151 cm⁻¹.", "The lowest optical vibration's kinetic energy is 66% S and 34% Se, and the highest one's 98% S."]}, "run_times": {"this_property": ["r²SCAN+rVV10 finite-difference Γ-point phonons with their ground state (3 atoms, 200 k-points): 17 s on 16 vCPUs (AMD EPYC).", "r²SCAN DFPT permittivity and Born charges with their ground state (3 atoms, 200 k-points, further k-points of its own for the field's response): 39 s on 4 vCPUs (AMD EPYC).", "Together these used 7.1 vCPU-minutes."]}}